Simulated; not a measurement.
{"formula": "Sr2P6O17", "space_group": "P2_1", "property": "point defect", "of": {"defect": "Li on Sr's site", "site": ["Sr", "2a", 0.19, 0, 0.3784]}, "method": {"name": "r²SCAN supercell at one k-point, searched from several starting structures in PBEsol, corrected for its size, and set against HSE06's band edges", "program": "VASP 6.6.1, with our DFT code for the band edges and the permittivity, and pydefect 0.10.1 for the correction", "known_error": "Twenty-four acceptors' levels were 0.26 eV from measured ones on average, and mostly too deep; formation energies were 0.5 eV off for Schottky and Frenkel pairs, nearly all in halides, and a like calculation of neutral oxygen vacancies was 0.8 eV off."}, "notes": ["Only the nearest neighbours are listed, so longer bonds may be left out.", "The remaining notes are on the crystal's structure and ground state.", "The gap in r²SCAN is typically 20 to 30% too narrow, by our tests."], "caution": "Some of these results are doubtful; see the notes after them.", "structure": {"cell": {"a": 7.189, "b": 13.318, "c": 7.204, "beta": 105.33}, "sites": [["Sr", "2a", 0.19, 0, 0.3784], ["Sr", "2a", 0.2155, 0.7143, 0.6716], ["P", "2a", 0.0134, 0.7799, 0.1016], ["P", "2a", 0.2425, 0.4595, 0.0228], ["P", "2a", 0.2592, 0.4911, 0.4466], ["P", "2a", 0.318, 0.2695, 0.4985], ["P", "2a", 0.3243, 0.9666, 0.8817], ["P", "2a", 0.34, 0.1811, 0.8839], ["O", "2a", 0.079, 0.8212, 0.3], ["O", "2a", 0.0946, 0.552, 0.4727], ["O", "2a", 0.1238, 0.1846, 0.8908], ["O", "2a", 0.1443, 0.5239, 0.8617], ["O", "2a", 0.1464, 0.7505, 0.9882], ["O", "2a", 0.1521, 0.3537, 0.031], ["O", "2a", 0.1693, 0.1924, 0.4134], ["O", "2a", 0.2064, 0.3754, 0.4618], ["O", "2a", 0.2269, 0.979, 0.0359], ["O", "2a", 0.2553, 0.5065, 0.2223], ["O", "2a", 0.2469, 0.9033, 0.7091], ["O", "2a", 0.3517, 0.076, 0.7856], ["O", "2a", 0.3634, 0.2614, 0.7338], ["O", "2a", 0.4564, 0.5155, 0.5623], ["O", "2a", 0.455, 0.435, 0.0198], ["O", "2a", 0.479, 0.1921, 0.0709], ["O", "2a", 0.4942, 0.7748, 0.5459]], "relaxed_in": "r²SCAN", "starting_structure": "a measured one from the Crystallography Open Database"}, "values": {"stable_charges": null, "transition_levels": null, "formation_energy_with_fermi_level_at_valence_band_top_eV": null, "formation_energy_with_fermi_level_in_mid_gap_eV": null}, "ground_state": {"method": "r²SCAN", "program": "our DFT code", "energy_above_hull_meV_per_atom": 0, "magnetic_order": "none"}, "notes_on_the_results": {"notes": ["Charges from +3 to −1 were calculated, in a supercell of 100 atoms whose images lie 8.7 Å apart. There, at one mean-value k-point, away from Γ, VASP relaxed 19 defect structures with PBEsol, and then, with r²SCAN, the best at each charge that the defect held. A relaxation stops, often at its first step in the second functional, once it is predicted to gain under 4 meV more in the first or 8 meV in the second, and that gain is counted. One that runs out of steps may have up to 50 meV left. The size correction (after Kumagai and Oba) uses a static permittivity of 5.6 to 7.1 by axis. Of two sites it is on the one that is lowest at a charge of −1, by 0.05 eV in PBEsol. Its other charges were started only there, and on another site its levels may differ.", "The band edges are HSE06's, by our DFT code, 7.5 eV apart. Aligned by the mean electrostatic potential, HSE06's valence-band top lies 0.85 eV below r²SCAN's, and its conduction-band bottom 0.37 eV above r²SCAN's, whose gap is 6.26 eV with the supercell's settings. Unless it is said below, a deep level stays put while those edges move, so its depth changes by that edge's shift.", "The defect's levels aren't settled, since at a charge of +2 a run didn't finish or didn't settle.", "The study goes on without counting those runs of the defect, so none of the numbers below is settled. As the Fermi level rises through the gap, the defect's charge goes from 0 to −1. (0/−1) lies 2.19 eV above the valence-band top and 5.29 eV below the conduction-band bottom: its hole traps itself on a single O (one with 1 Li, 1 P and 1 Sr neighbours). That comes from the closed shell's own orbital, counted from the band edge, which avoids the self-interaction that spreads such a carrier. This level moves with that edge, so HSE06's shift is no part of its depth.", "At a charge of −1, it has 3 O at 1.94 to 2.04 Å, where Sr had 7 O at 2.47 to 2.64 Å (of which 4 O are now 2.94 to 3.59 Å away), and lies 0.8 Å off the site. At a charge of 0 the defect has the trapped hole. 75% of its orbital is on one O, with 19% on another O nearby. The first O's bond to P, of 1.48 Å, lengthens by 0.06 Å, its bond to Li, of 2.04 Å, lengthens by 0.92 Å, and its bond to Sr, of 3.14 Å, lengthens by 0.26 Å. The O moves 0.26 Å relative to those neighbours.", "Formation energy, not settled: −0.15 eV with the Fermi level in mid-gap (1.40 eV at the valence-band top and −3.89 eV at the conduction-band bottom), under the conditions of growth that favour the defect most, with chemical potentials, counted from the elements at 0 K, of −4.31 eV for Li and −8.82 eV for Sr, in equilibrium with O₂ gas at 1000 K and 1 bar, solid P₂O₅ from the Materials Project and solid LiPO₃ from the Materials Project. Where the energy is below zero, the defect would form until it had moved the Fermi level.", "At a charge of 0 the defect can capture an electron from the conduction-band bottom, which frees 5.29 eV. Its luminescence isn't settled, since its levels aren't, so these numbers are only for information. The atoms then move, by 4.9 amu^½ Å in mass-weighted distance, and give 1.62 eV to phonons, so the emission peaks at 3.68 eV. Of that relaxation, 0.37 eV is the correction for the cell's size, mostly for the ions' polarisation beyond it. The motion and its forces are only those within the cell. By the forces that set off that motion, the phonons' mean energy is 90 meV, and so the Huang–Rhys factor is 18. That makes the band 0.90 eV wide at half its height in the cold, and 0.92 eV at 300 K. The two states' parabolas cross 2.1 eV up, which is the classical barrier to capture without light. Any error in HSE06's gap passes into these energies.", "At a charge of +2 at least one starting structure didn't settle, or rearranged the whole cell, and is left out."]}, "run_times": {"this_property": ["Our DFT code, r²SCAN single point (50 atoms, 20 k-points): 15 s on 16 vCPUs (AMD EPYC).", "Our DFT code, HSE06 single point with band energies (50 atoms, 12 k-points, bands at 1 k-point): 4.1 min on 32 vCPUs (AMD EPYC).", "Our DFT code, r²SCAN single point with band energies (50 atoms, 32 k-points, bands at 4 k-points): 25 s on 16 vCPUs (AMD EPYC).", "Our DFT code, r²SCAN DFPT Γ-point phonons, permittivity and Born charges with their ground state (50 atoms, 20 k-points, further k-points of its own for the field's response): 7.2 min on 16 vCPUs (AMD EPYC).", "pydefect, finite-size charge corrections, 29 runs: 2 to 6 s each on 4 vCPUs (AMD EPYC), summing to 94 s.", "Its runs, timed or not, include those on the perfect crystal, and any on an element, but not those behind its hull of competing phases."]}}